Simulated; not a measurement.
{"formula": "RbPb2Br5", "space_group": "I4/mcm", "property": "relaxed structure and ground state", "method": {"name": "LAK", "program": "VASP 6.6.1", "in_general": "The crystal is relaxed with density functional theory in VASP, a plane-wave PAW code, using LAK, a meta-GGA functional, with spin. DFT starts from a learned potential's guess (PET-MAD or PET-OMat) where that lies near the starting structure, and from the starting structure too where the guess goes far. A few collinear magnetic orders are tried wherever a moment survives, and the relaxation keeps the starting symmetry unless such an order lowers it. All this is at 0 K, for perfectly ordered crystals, without zero-point energy, spin–orbit coupling, a Hubbard U or long-range dispersion forces. VASP gives the energies, forces and stresses, and our own optimiser moves the atoms and the cell, with the stress corrected for the finite cutoff.", "caveats": ["Spin–orbit coupling, which is left out, may narrow this gap. In our tests on 186 insulators with lead, pooled over methods from PBE and r²SCAN to hybrids and G₀W₀, it took 0.3 eV off the gap in the median, and up to 1.4."]}, "structure": {"cell": {"a": 8.655, "c": 14.578}, "sites": [["Rb", "4a", 0, 0, 0.25], ["Pb", "8h", 0.1691, 0.6691, 0], ["Br", "4c", 0, 0, 0], ["Br", "16l", 0.1559, 0.6559, 0.3619]], "relaxed_in": "LAK", "starting_structure": "a measured one from the Crystallography Open Database", "before_relaxation": {"space_group": "I4/mcm", "cell": {"a": 8.41, "c": 14.5}, "sites": [["Rb", "4a", 0, 0, 0.25], ["Pb", "8h", 0.158, 0.658, 0], ["Br", "4c", 0, 0, 0], ["Br", "16l", 0.163, 0.663, 0.365]]}}, "values": {"volume_Å3_per_atom": 34.13, "density_g_per_cm3": 5.47, "formation_energy_eV_per_atom": -1.362, "band_gap_eV": 3.51, "least_direct_gap_eV": 3.64, "magnetic_order": "none"}, "measured": ["Measured at an unlisted temperature: a = 8.410 Å and c = 14.500 Å (Journal of the Chemical Society, page 119, 1937; COD 1010211). Cells that old were often given in kX units, and so may be 0.2% too short. The relaxed volume is 6.5% larger. In the measured cell, the relaxed fractional coordinates put every atom within 0.14 Å of its measured place."], "notes_on_the_results": {"notes": ["Relaxed RbPb₂Br₅: space group I4/mcm, 16 atoms in the primitive cell, 34.13 Å³ per atom, 5.47 g/cm³", "Neighbours: Rb has 10 Br (2 at 3.64 and 8 at 3.65 Å). Pb has 8 Br (2 at 2.94, 2 at 3.22 and 4 at 3.46 Å). Br1 has 4 Pb at 3.22 Å and 2 Rb at 3.64 Å. Br2 has 3 Pb (1 at 2.94 and 2 at 3.46 Å) and 2 Rb at 3.65 Å.", "Formation energy: −1.362 eV per atom, from bcc Rb (space group Im-3m), fcc Pb (space group Fm-3m) and solid Br₂ (space group Cmce).", "Magnetism: no moments survive from a start with parallel spins.", "Band gap (LAK): 3.51 eV, indirect, from a point near k = (0.56, 0, 0.02) to the zone-boundary point k = (0, 0, 1). The least direct gap is 3.64 eV, at the zone-boundary point k = (0, 0, 1). Spin–orbit coupling, which is left out, may narrow this gap. In our tests on 186 insulators with lead, pooled over methods from PBE and r²SCAN to hybrids and G₀W₀, it took 0.3 eV off the gap in the median, and up to 1.4. Here k is in the reciprocal axes of the conventional cell."]}, "run_times": {"this_calculation": ["VASP, LAK single point, 2 runs (16 atoms): 8.2 min (16 k-points, spin-polarised, light settings) and 10 min (36 k-points) on 4 vCPUs (AMD EPYC).", "The learned potential PET-OMat, finite-difference Hessian to precondition DFT's relaxation (16 atoms): 9 s on 4 vCPUs (Intel Xeon).", "VASP, LAK relaxation (16 atoms, 16 k-points, 5 steps): 8.3 min on 16 vCPUs (Intel Xeon).", "VASP, LAK single point with band energies (16 atoms, 16 k-points, bands at 91 k-points): 18 min on 16 vCPUs (Intel Xeon).", "Together these used 8.3 vCPU-hours."]}}